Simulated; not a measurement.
{"formula": "BaYAuSi3", "space_group": "Fmmm", "property": "Mössbauer parameters", "of": {"nucleus": "197Au"}, "method": {"name": "r²SCAN", "program": "dft", "known_error": "Those of linear gold(I) were 11 to 38% too small, and those of square-planar gold(III) up to 1.9 mm/s off, most of all where the measured one is near zero."}, "notes": ["Spin–orbit coupling is left out, which can move the gradients at and beside Au. In our tests it moved some heavy elements' by next to nothing, and Bi's in Bi₂Se₃ by over half.", "The line was fitted to shifts from −1.47 to +2.45 mm/s, so one outside that range may be further off."], "values": {"sites": {"Au": {"isomer_shift_mm_per_s": null, "quadrupole_splitting_mm_per_s": 2.2, "Vzz_1e21_V_per_m2": 20.6, "asymmetry": 0.16, "Vzz_axis": "along b"}}}, "structure": {"cell": {"a": 8.347, "b": 9.16, "c": 14.438}, "sites": [["Ba", "8h", 0, 0.2496, 0], ["Y", "8f", 0.25, 0.25, 0.25], ["Au", "8i", 0, 0, 0.3285], ["Si", "8i", 0, 0, 0.1653], ["Si", "16n", 0.2466, 0, 0.0863]], "relaxed_in": "r²SCAN", "starting_structure": "a calculated one from the Open Quantum Materials Database"}, "ground_state": {"method": "r²SCAN", "program": "dft", "energy_above_hull_meV_per_atom": 101, "magnetic_order": "none"}, "notes_on_the_results": {"notes": ["The parameters are for atoms at rest. Velocities are for the γ ray of 77.3 keV. The splitting has the sign of eQVzz, for the ground level's tabulated quadrupole moment Q of +547 mb (Stone, IAEA, INDC(NDS)-0833, 2021).", "At Au the isomer shift comes out as +4.08 mm/s.", "By Löwdin's projections in the DFT code, Au's d orbitals hold 9.54 electrons, and dxy + dx²−y² − (dxz + dyz)/2 − dz² is −0.09, with z along the axis of Vzz. These counts move charge from anions to cations, so they compare only between sites with like neighbours, and to about 0.03 electron. A positive imbalance makes Vzz more positive, but uneven p orbitals, which aren't counted, often outweigh it.", "The isomer shift is against a source in Pt, from the density at the nucleus by a straight line that is fitted to the measured shifts of 12 sites. It misses those by nearly a fifth of their range, so the shift isn't given as a value."]}, "run_times": {"this_property": ["r²SCAN single point with electric field gradients (12 atoms, 720 k-points): 39 s on 4 vCPUs (Intel Xeon).", "r²SCAN single point with electric field gradients on a coarser k-mesh as a check (12 atoms, 360 k-points): 43 s on 4 vCPUs (Intel Xeon).", "r²SCAN single point (12 atoms, 360 k-points): 6 s on 16 vCPUs (AMD EPYC).", "Together these used 7.1 vCPU-minutes."]}}